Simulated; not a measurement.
{"formula": "MnAu6Zn8", "space_group": "R-3", "property": "Bader charges", "method": {"name": "r²SCAN, with Bader's analysis of the density", "program": "our DFT code", "known_error": "In our tests on over 100 crystals, our DFT code's and VASP's mean charges of an element differed by 0.01 e in the median, and by about 0.3 e at most, in perchlorates, where our DFT code's match a calculation with all the electrons."}, "notes": ["A Bader charge is not an oxidation state: in a salt it's usually smaller, and in an alloy it also counts how the atoms share the space.", "Our own script averages the atoms' charges, and gives any maximum of the density on a bond between two like atoms of a non-metal or metalloid to those atoms.", "Electrons between the atoms, as in an electride, count as an atom's unless the density has a maximum there.", "The values leave out spin–orbit coupling.", "The remaining notes are on the crystal's structure and ground state.", "r²SCAN can give a metal moments that are too large, or that the real one lacks, and can choose the wrong order."], "caution": "The crystal's structure or ground state is in some doubt; see the notes after the results.", "structure": {"cell": {"a": 7.515, "c": 15.956}, "sites": [["Mn", "3a", 0, 0, 0], ["Au", "18f", 0.0011, 0.3398, 0.0559], ["Zn", "6c", 0, 0, 0.3327], ["Zn", "18f", 0.0005, 0.6764, 0.118]], "relaxed_in": "r²SCAN", "starting_structure": "a calculated one from the Alexandria database"}, "values": {"mean_charges_e": {"Mn": 0.97, "Au": -0.87, "Zn": 0.53}, "mean_basin_volumes_Å3": {"Mn": 12.5, "Au": 22.6, "Zn": 14.0}}, "ground_state": {"method": "r²SCAN", "program": "our DFT code", "energy_above_hull_meV_per_atom": 21, "magnetic_order": "antiferromagnetic", "kind_of_order_is_decided_in_this_method": false}, "notes_on_the_results": {"notes": ["The remaining notes are on the crystal's structure and ground state.", "The magnetic order is undecided, since the lowest states are too close to rank with confidence."]}, "run_times": {"this_property": ["Our DFT code, r²SCAN single point with Bader charges (30 atoms, 196 k-points, spin-polarised): 3.5 min on 16 vCPUs (Intel Xeon)."]}}